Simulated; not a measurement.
{"material": "amorphous SiO₂/largely crystalline HfO₂ with an oxide layer of 50% Li and 50% Sc", "family": "dipole layers between amorphous silica and largely crystalline hafnia", "design": {"dopant": "Sc", "codopant": "Li", "share": 50}, "added_cations_1e14_per_cm2": {"Li": 3.63, "Sc": 3.63}, "method": "Learned potentials made this structure. NEP89 quenched the two films, and PET-MAD relaxed them, and then, with every mass set to 25 u, melted the middle of the stack at 5000 K, held it at 3200 K for 4.5 ps, cooled it to 1400 K in 9 ps and then to 100 K, and relaxed it. r²SCAN at 500 eV (PAW, Γ point, dipole correction) then relaxed it for up to 12 steps, towards 0.12 eV/Å. Atoms tagged 0 stayed where the potentials put them, and those tagged 2 moved as one body. The undoped stacks' and crystalline oxides' values were calculated beforehand in the DFT code, with the same PAW files. A threshold shift is the vacuum step of a blank, which is the same stack with a layer of HfO₂, less this stack's.", "check_against_measurements": "This method missed its check: for six elements, differences between mean shifts were 0.32 V off, where 0.25 was allowed and predicting no change gives 0.44. That supports a large change's direction, and not its size. The other quantities are unchecked. No measured shift was compared for Li. Measured with Sc alone, in other stacks: −0.05 V for a whole film of its oxide, with fixed charge taken out (Adachi et al., ECS Transactions 11(4), 157, 2007).", "limits": "There is no silicon channel, gate metal or fixed charge, and the layer was put at the interface by hand. The potentials have no explicit long-range electrostatics. PET-MAD's energies favour large dipoles more than r²SCAN's do, so it probably exaggerates differences between layers. The slab's free faces can set its gap. The melt's height is fixed by an assumed volume for each oxide, which the added thickness mostly repeats.", "note": "This is one small glass. Its step scatters from glass to glass by 0.6 to 1.2 V, depending on the layer, so only the mean of many is a prediction. A state's shares are as the DFT code divides it among the atoms, and another division would give other shares.", "zero_of_the_shifts": "The blank only adds HfO₂ to HfO₂, which should shift nothing, yet its vacuum step lies 0.26 ± 0.05 V from that of the stack with no layer, for an unknown cause. So the zero of these shifts is unsure by about that much, and those from the blank were mostly more negative than the measured ones.", "threshold_shift_of_all_cells_V": {"mean": -0.654, "standard_error": 0.082, "cells": 128, "mean_from_the_stack_with_no_layer": -0.389}, "r2SCAN": {"vacuum_step_hafnia_less_silica_eV": -0.031, "slab_gap_eV": 3.656, "highest_filled_state_shares": {"O": 0.95, "Si": 0.0, "Hf": 0.05, "Sc": 0.0, "Li": 0.0}, "lowest_empty_state_shares": {"O": 0.21, "Si": 0.02, "Hf": 0.01, "Sc": 0.77, "Li": 0.0}, "threshold_shift_V": -1.539, "largest_force_left_eV_per_angstrom": 0.116, "dopants": {"Li": {"effective_coordination_number": 2.88, "oxygen_bond_angstrom": 1.911, "share_of_its_oxygens_on_Si": 0.25, "share_of_its_oxygens_on_Hf": 0.75}, "Sc": {"effective_coordination_number": 4.72, "oxygen_bond_angstrom": 2.066, "share_of_its_oxygens_on_Si": 0.53, "share_of_its_oxygens_on_Hf": 0.68}}, "Si_O_Si_bridges": 41, "oxygens_on_one_Si": 14, "O_O_bonds": 0}, "structure_from_the_learned_potentials": {"cell_angstrom": [10.5, 10.5, 28.0], "elements": "O Si Si O O Si Si O O Si O O O O O O Si Si O O O O O Si O O O O O Si O O Si Si Si O O O O O Si O Si O O Si O Si O O O O O O Si Si Si O Si O Si O O O O O Si Si Si O O O O O O O Hf O O Hf Hf O Hf O Hf O O Hf O O O Hf O O Hf O Hf O O Hf O O O O Hf O O O Hf Hf O O O Hf O Hf O Hf O O O Hf O Hf O Hf O O O Hf O O Hf O O Hf O Hf O O O Hf O O O O O O Sc Li Li O O Li Sc Li Sc O O Sc", "tags": "0111011010010010000011001111000001011000110100110100011000110100110110001221211212112121121222211112112222122112222121112112211212111221221121221111111111111111", "positions_angstrom": [[3.617, 1.126, 7.339], [0.05, 9.412, 13.572], [10.448, 1.327, 11.723], [10.484, 1.088, 10.105], [2.63, 7.328, 5.512], [6.783, 4.751, 10.827], [2.988, 1.498, 11.433], [6.095, 4.151, 5.749], [3.035, 2.55, 16.385], [1.507, 3.139, 6.135], [9.418, 0.23, 5.966], [1.832, 8.028, 10.017], [2.141, 4.634, 5.896], [0.182, 6.115, 5.958], [6.256, 3.269, 10.179], [10.441, 2.784, 5.803], [6.279, 2.517, 5.94], [1.749, 6.162, 6.288], [7.219, 9.412, 6.818], [8.988, 1.961, 7.889], [3.54, 0.01, 11.736], [9.911, 0.109, 12.649], [2.459, 2.173, 5.238], [8.832, 9.543, 6.919], [7.143, 4.163, 12.28], [2.364, 6.554, 12.155], [8.299, 7.905, 10.504], [9.346, 2.508, 11.987], [9.32, 8.074, 6.523], [2.61, 7.685, 8.608], [4.846, 8.746, 6.279], [6.202, 2.205, 7.538], [6.778, 5.261, 6.74], [2.798, 5.888, 13.59], [9.443, 6.507, 6.894], [0.612, 8.403, 12.445], [0.514, 2.515, 14.77], [1.699, 2.822, 7.73], [9.465, 6.393, 8.526], [7.808, 2.2, 5.488], [1.211, 7.352, 11.386], [5.808, 5.986, 10.523], [3.26, 8.761, 6.056], [10.461, 6.321, 10.994], [5.09, 1.649, 5.223], [9.194, 1.832, 6.264], [2.872, 1.676, 9.839], [4.884, 9.638, 12.055], [9.324, 9.931, 8.417], [8.317, 5.204, 10.422], [3.969, 6.852, 8.922], [2.619, 8.9, 7.533], [6.53, 4.688, 8.24], [1.23, 10.02, 14.53], [4.607, 2.662, 13.531], [3.077, 2.262, 8.366], [6.088, 8.315, 7.185], [6.265, 6.781, 6.695], [9.1, 6.658, 10.065], [1.51, 1.631, 12.131], [3.602, 1.123, 5.708], [3.971, 2.676, 12.016], [8.343, 5.433, 6.395], [1.749, 6.509, 7.896], [7.918, 0.918, 10.078], [6.188, 10.474, 11.648], [5.746, 3.326, 8.617], [9.192, 0.896, 9.12], [5.192, 7.357, 9.892], [5.972, 8.356, 8.818], [3.092, 10.142, 5.205], [4.138, 3.494, 8.466], [7.508, 10.334, 14.434], [0.267, 7.91, 20.771], [0.316, 9.661, 22.726], [10.425, 9.63, 18.81], [1.682, 9.659, 21.251], [6.816, 4.363, 16.865], [9.685, 5.099, 13.977], [6.931, 2.652, 21.27], [10.302, 7.517, 18.733], [5.52, 0.907, 20.781], [0.77, 4.472, 14.88], [4.008, 0.026, 18.47], [9.522, 4.403, 22.362], [4.804, 8.281, 11.149], [8.375, 9.657, 22.791], [1.983, 1.345, 15.078], [1.594, 0.544, 16.895], [8.042, 4.402, 20.983], [6.832, 7.16, 15.773], [6.931, 6.153, 21.269], [3.118, 9.657, 22.785], [8.376, 6.156, 22.791], [1.682, 2.658, 21.248], [7.232, 10.057, 19.07], [7.515, 6.104, 17.526], [4.547, 2.662, 18.48], [1.641, 2.785, 19.185], [6.934, 9.654, 21.265], [6.541, 6.222, 19.123], [5.854, 9.471, 16.291], [5.561, 2.652, 22.742], [5.515, 4.402, 20.783], [1.681, 6.159, 21.251], [2.797, 7.909, 20.967], [0.937, 4.688, 16.863], [8.045, 7.904, 20.978], [9.521, 7.905, 22.361], [7.909, 9.05, 15.936], [7.181, 2.289, 19.151], [5.516, 7.898, 20.782], [8.375, 2.652, 22.795], [9.523, 0.906, 22.36], [5.562, 6.151, 22.742], [5.014, 7.727, 15.119], [0.265, 4.408, 20.77], [5.826, 0.968, 18.537], [8.925, 0.048, 16.925], [9.61, 2.519, 18.288], [0.318, 2.658, 22.727], [5.784, 0.474, 14.903], [5.968, 1.649, 16.537], [4.264, 4.406, 22.363], [5.56, 9.655, 22.732], [4.919, 3.645, 16.617], [8.734, 7.867, 17.427], [2.799, 0.907, 20.965], [0.986, 7.85, 17.192], [4.264, 7.905, 22.363], [9.264, 5.631, 18.5], [9.633, 8.776, 14.767], [2.844, 1.614, 18.153], [2.795, 4.411, 20.967], [0.317, 6.156, 22.728], [9.056, 0.649, 18.891], [0.27, 0.912, 20.769], [4.265, 0.905, 22.362], [1.364, 6.109, 19.093], [3.843, 1.341, 14.206], [8.048, 0.905, 20.975], [0.188, 4.166, 18.64], [3.118, 2.658, 22.778], [3.118, 6.16, 22.782], [2.274, 4.342, 13.499], [4.714, 3.826, 14.6], [3.742, 7.774, 16.533], [4.304, 6.386, 13.853], [2.387, 6.332, 17.04], [4.478, 8.877, 17.808], [4.925, 5.049, 19.138], [6.1, 1.989, 13.438], [4.911, 9.284, 13.68], [7.433, 9.51, 10.406], [9.164, 4.493, 12.283], [7.857, 2.988, 17.56], [0.304, 9.584, 16.58], [4.01, 5.19, 17.389], [1.918, 6.286, 14.935], [7.186, 1.768, 11.727]]}, "structure_after_r2SCAN": {"cell_angstrom": [10.5, 10.5, 28.0], "elements": "O Si Si O O Si Si O O Si O O O O O O Si Si O O O O O Si O O O O O Si O O Si Si Si O O O O O Si O Si O O Si O Si O O O O O O Si Si Si O Si O Si O O O O O Si Si Si O O O O O O O Hf O O Hf Hf O Hf O Hf O O Hf O O O Hf O O Hf O Hf O O Hf O O O O Hf O O O Hf Hf O O O Hf O Hf O Hf O O O Hf O Hf O Hf O O O Hf O O Hf O O Hf O Hf O O O Hf O O O O O O Sc Li Li O O Li Sc Li Sc O O Sc", "tags": "0111011010010010000011001111000001011000110100110100011000110100110110001221211212112121121222211112112222122112222121112112211212111221221121221111111111111111", "positions_angstrom": [[3.617, 1.126, 7.339], [0.06, 9.448, 13.499], [10.442, 1.369, 11.688], [10.482, 1.126, 10.073], [2.63, 7.328, 5.512], [6.77, 4.758, 10.83], [2.972, 1.502, 11.402], [6.095, 4.151, 5.749], [3.06, 2.577, 16.285], [1.507, 3.139, 6.135], [9.418, 0.23, 5.966], [1.802, 8.051, 9.98], [2.141, 4.634, 5.896], [0.182, 6.115, 5.958], [6.268, 3.269, 10.177], [10.441, 2.784, 5.803], [6.279, 2.517, 5.94], [1.749, 6.162, 6.288], [7.219, 9.412, 6.818], [8.988, 1.961, 7.889], [3.485, -0.001, 11.69], [9.898, 0.127, 12.571], [2.459, 2.173, 5.238], [8.832, 9.543, 6.919], [7.121, 4.221, 12.296], [2.368, 6.553, 12.065], [8.232, 7.881, 10.48], [9.326, 2.536, 11.951], [9.32, 8.074, 6.523], [2.61, 7.685, 8.608], [4.846, 8.746, 6.279], [6.202, 2.205, 7.538], [6.778, 5.261, 6.74], [2.832, 5.9, 13.499], [9.443, 6.507, 6.894], [0.621, 8.427, 12.39], [0.511, 2.566, 14.669], [1.699, 2.822, 7.73], [9.465, 6.393, 8.526], [7.808, 2.2, 5.488], [1.2, 7.363, 11.345], [5.793, 5.984, 10.514], [3.26, 8.761, 6.056], [10.437, 6.342, 10.976], [5.09, 1.649, 5.223], [9.194, 1.832, 6.264], [2.852, 1.649, 9.809], [4.839, 9.651, 12.011], [9.324, 9.931, 8.417], [8.301, 5.192, 10.398], [3.969, 6.852, 8.922], [2.619, 8.9, 7.533], [6.53, 4.688, 8.24], [1.241, 10.079, 14.427], [4.601, 2.686, 13.453], [3.077, 2.262, 8.366], [6.088, 8.315, 7.185], [6.265, 6.781, 6.695], [9.072, 6.652, 10.058], [1.499, 1.679, 12.094], [3.602, 1.123, 5.708], [3.979, 2.678, 11.934], [8.343, 5.433, 6.395], [1.749, 6.509, 7.896], [7.907, 0.899, 10.054], [6.133, 10.49, 11.585], [5.746, 3.326, 8.617], [9.188, 0.896, 9.115], [5.188, 7.358, 9.891], [5.972, 8.356, 8.818], [3.092, 10.142, 5.205], [4.138, 3.494, 8.466], [7.501, 10.375, 14.316], [0.287, 7.944, 20.632], [0.336, 9.695, 22.586], [10.421, 9.664, 18.68], [1.702, 9.694, 21.112], [6.841, 4.387, 16.734], [9.696, 5.172, 13.94], [6.951, 2.687, 21.13], [10.316, 7.555, 18.603], [5.539, 0.942, 20.642], [0.8, 4.516, 14.799], [4.033, 0.038, 18.323], [9.542, 4.438, 22.222], [4.769, 8.285, 11.126], [8.394, 9.691, 22.652], [1.976, 1.401, 15.003], [1.582, 0.602, 16.808], [8.062, 4.437, 20.843], [6.852, 7.184, 15.644], [6.951, 6.188, 21.13], [3.137, 9.692, 22.646], [8.396, 6.191, 22.652], [1.702, 2.693, 21.109], [7.241, 10.074, 18.938], [7.549, 6.125, 17.389], [4.572, 2.681, 18.378], [1.66, 2.825, 19.05], [6.954, 9.689, 21.126], [6.564, 6.258, 18.971], [5.868, 9.49, 16.192], [5.581, 2.687, 22.602], [5.535, 4.436, 20.644], [1.7, 6.194, 21.112], [2.817, 7.944, 20.828], [0.987, 4.72, 16.758], [8.065, 7.939, 20.838], [9.541, 7.94, 22.222], [7.917, 9.082, 15.828], [7.24, 2.288, 18.989], [5.536, 7.933, 20.643], [8.395, 2.687, 22.655], [9.543, 0.94, 22.221], [5.581, 6.185, 22.602], [5.027, 7.741, 15.037], [0.285, 4.442, 20.63], [5.843, 0.984, 18.415], [8.917, 0.096, 16.808], [9.638, 2.564, 18.13], [0.338, 2.693, 22.587], [5.777, 0.489, 14.82], [5.986, 1.685, 16.417], [4.284, 4.441, 22.224], [5.58, 9.689, 22.593], [4.946, 3.671, 16.522], [8.752, 7.912, 17.306], [2.819, 0.941, 20.826], [0.992, 7.886, 17.063], [4.284, 7.94, 22.224], [9.294, 5.667, 18.356], [9.638, 8.814, 14.678], [2.869, 1.639, 18.052], [2.815, 4.446, 20.828], [0.337, 6.191, 22.588], [9.057, 0.716, 18.767], [0.29, 0.947, 20.63], [4.285, 0.94, 22.222], [1.387, 6.15, 18.958], [3.838, 1.362, 14.115], [8.068, 0.94, 20.835], [0.202, 4.197, 18.522], [3.138, 2.692, 22.638], [3.138, 6.194, 22.643], [2.296, 4.358, 13.405], [4.715, 3.857, 14.504], [3.768, 7.802, 16.452], [4.335, 6.412, 13.74], [2.403, 6.367, 16.961], [4.544, 8.856, 17.757], [4.952, 5.105, 19.014], [6.094, 2.021, 13.367], [4.881, 9.303, 13.622], [7.386, 9.506, 10.372], [9.128, 4.521, 12.29], [7.878, 2.985, 17.365], [0.297, 9.633, 16.499], [4.035, 5.218, 17.273], [1.956, 6.319, 14.832], [7.204, 1.74, 11.718]]}, "run_times": ["melt and quench of 2 cells with the learned potential PET-MAD, 64 runs (160 atoms): 2,253 to 5,041 s each on 4 vCPUs (AMD EPYC, Intel Xeon).", "r²SCAN relaxation, 128 runs (160 atoms): 98 to 742 s each on 16 vCPUs (AMD EPYC, Intel Xeon).", "HSE06 single point, 4 runs (160 atoms): 437 to 565 s each on 16 vCPUs (AMD EPYC)."]}